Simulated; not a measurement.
{"material": "amorphous In₀.₅Y₀.₅O₁.₂₉N₀.₁₄ on GaN", "family": "amorphous insulators on GaN and silicon carbide", "design": {"channel": "GaN", "host": "In", "guest": "Y", "share": 0.5, "nitrogen": 0.1}, "what": "one periodic stack of amorphous In₀.₅Y₀.₅O₁.₂₉N₀.₁₄ and GaN(0001), with two interfaces", "formula": "Ga120In24Y24H18N128O69", "method": "Quenched from the melt with the learned potential PET-MAD, and partly relaxed in r²SCAN with the channel's inner planes held. The barriers use this stack's line-up, HSE06 edges for the channel, and dielectric-dependent PBE0 edges for the vibrating glass. The channel is two mirrored halves, whose backs are capped with hydrogen and face each other across a gap.", "check_against_measurements": {"summary": "Barriers for holes were compared with 18 photoemission values from three groups, mostly of simple oxides on GaN. A change of insulator within one group's values was 0.63 eV off, against 1.03 eV for predicting no change, but among the metal oxides alone it was hardly better than predicting no change. Barriers for electrons failed the same check (1.6 eV off, no better than no change), and oxynitrides, the interface's own dipole and the other properties are unchecked.", "properties": {"barrier for holes": {"bar": "missed, with an error in a change of 0.63 eV, where 0.5 was allowed and predicting no change gives 1.03", "least_change_taken_as_resolved": "0.65 eV"}}, "failed": {"barrier for electrons": "an error in a change of 1.63 eV, against a bar of 0.50 and 1.60 for predicting no change"}}, "known_limit": "Against 12 measured cases on GaN and SiC, ten of this method's conduction edges were within about 0.8 eV, as often high as low. MgO's was about 3 eV too low, and that of an oxide of Al and Ti 1.5 eV too high. So a change in the barrier for electrons between insulators was no better than predicting none.", "caveats": ["By our own rule, a cell is partly crystallised if its cations' strongest Bragg peak is over half a perfect crystal's. Glassy ones have 0.15 to 0.4 of it, and some lie between.", "The hybrid's gaps of these glasses can miss those of real films by about 2 eV either way. Silica's is 9.9 eV against a measured 8.9 (Afanas'ev and Stesmans, 2000), and MgO's barriers on GaN are 2.3 eV for holes and 0.1 for electrons, against a measured 1.2 and 2.8 (Supardan and colleagues, 2019)."], "quench_ps": 13.8, "partly_crystallised": false, "strongest_bragg_peak_of_the_cations": 0.186, "barriers_ev": {"electrons": -1.001, "holes": 1.267}, "r2scan_gap_at_one_k_point_ev": 0.152, "largest_force_left_ev_angstrom": 1.159, "structure_from_learned_potential": {"lattice_angstrom": [[9.567, 5.524, 0.0], [-9.567, 5.524, 0.0], [0.0, 0.0, 48.18]], "sites_fractional": [["Ga", 0.9981, 0.4974, 0.5808], ["Ga", 0.1676, 0.8336, 0.582], ["Ga", 0.9971, 0.9992, 0.5831], ["Ga", 0.1678, 0.334, 0.5846], ["Ga", 0.3319, 0.6692, 0.5795], ["Ga", 0.3355, 0.1701, 0.5864], ["Ga", 0.4996, 0.4999, 0.5827], ["Ga", 0.6657, 0.8311, 0.5829], ["Ga", 0.5023, 0.0005, 0.5822], ["Ga", 0.668, 0.3323, 0.5831], ["Ga", 0.8337, 0.6653, 0.5832], ["Ga", 0.8338, 0.1664, 0.5832], ["N", 0.1629, 0.6661, 0.5678], ["N", 0.3337, 0.0021, 0.5695], ["N", 0.1668, 0.1673, 0.5706], ["N", 0.3324, 0.4992, 0.5691], ["N", 0.5019, 0.8333, 0.568], ["N", 0.4999, 0.3331, 0.5697], ["N", 0.6677, 0.6656, 0.5693], ["N", 0.8319, 0.9993, 0.5691], ["N", 0.6696, 0.1682, 0.5688], ["N", 0.8318, 0.4997, 0.5687], ["N", 0.9992, 0.8325, 0.5694], ["N", 0.0017, 0.3312, 0.5692], ["Ga", 0.1658, 0.6669, 0.5279], ["Ga", 0.3336, 0.0011, 0.5293], ["Ga", 0.1674, 0.167, 0.5298], ["Ga", 0.333, 0.4989, 0.5288], ["Ga", 0.5011, 0.8341, 0.5282], ["Ga", 0.4995, 0.3326, 0.5294], ["Ga", 0.6668, 0.6665, 0.529], ["Ga", 0.8332, 0.0, 0.529], ["Ga", 0.6674, 0.1672, 0.5288], ["Ga", 0.8324, 0.4999, 0.5286], ["Ga", 0.9997, 0.8331, 0.529], ["Ga", 0.0005, 0.3324, 0.5289], ["N", 0.0, 0.5, 0.5152], ["N", 0.1667, 0.8333, 0.5152], ["N", 0.0, 0.0, 0.5152], ["N", 0.1667, 0.3333, 0.5152], ["N", 0.3333, 0.6667, 0.5152], ["N", 0.3333, 0.1667, 0.5152], ["N", 0.5, 0.5, 0.5152], ["N", 0.6667, 0.8333, 0.5152], ["N", 0.5, 0.0, 0.5152], ["N", 0.6667, 0.3333, 0.5152], ["N", 0.8333, 0.6667, 0.5152], ["N", 0.8333, 0.1667, 0.5152], ["Ga", 0.0, 0.5, 0.4745], ["Ga", 0.1667, 0.8333, 0.4745], ["Ga", 0.0, 0.0, 0.4745], ["Ga", 0.1667, 0.3333, 0.4745], ["Ga", 0.3333, 0.6667, 0.4745], ["Ga", 0.3333, 0.1667, 0.4745], ["Ga", 0.5, 0.5, 0.4745], ["Ga", 0.6667, 0.8333, 0.4745], ["Ga", 0.5, 0.0, 0.4745], ["Ga", 0.6667, 0.3333, 0.4745], ["Ga", 0.8333, 0.6667, 0.4745], ["Ga", 0.8333, 0.1667, 0.4745], ["N", 0.1667, 0.6667, 0.4612], ["N", 0.3333, 1.0, 0.4612], ["N", 0.1667, 0.1667, 0.4612], ["N", 0.3333, 0.5, 0.4612], ["N", 0.5, 0.8333, 0.4612], ["N", 0.5, 0.3333, 0.4612], ["N", 0.6667, 0.6667, 0.4612], ["N", 0.8333, 1.0, 0.4612], ["N", 0.6667, 0.1667, 0.4612], ["N", 0.8333, 0.5, 0.4612], ["N", 0.0, 0.8333, 0.4612], ["N", 1.0, 0.3333, 0.4612], ["Ga", 0.1667, 0.6667, 0.4206], ["Ga", 0.3333, 1.0, 0.4206], ["Ga", 0.1667, 0.1667, 0.4206], ["Ga", 0.3333, 0.5, 0.4206], ["Ga", 0.5, 0.8333, 0.4206], ["Ga", 0.5, 0.3333, 0.4206], ["Ga", 0.6667, 0.6667, 0.4206], ["Ga", 0.8333, 1.0, 0.4206], ["Ga", 0.6667, 0.1667, 0.4206], ["Ga", 0.8333, 0.5, 0.4206], ["Ga", 0.0, 0.8333, 0.4206], ["Ga", 1.0, 0.3333, 0.4206], ["N", 0.0, 0.5, 0.4073], ["N", 0.1667, 0.8333, 0.4073], ["N", 0.0, 0.0, 0.4073], ["N", 0.1667, 0.3333, 0.4073], ["N", 0.3333, 0.6667, 0.4073], ["N", 0.3333, 0.1667, 0.4073], ["N", 0.5, 0.5, 0.4073], ["N", 0.6667, 0.8333, 0.4073], ["N", 0.5, 0.0, 0.4073], ["N", 0.6667, 0.3333, 0.4073], ["N", 0.8333, 0.6667, 0.4073], ["N", 0.8333, 0.1667, 0.4073], ["Ga", 0.0, 0.5, 0.3667], ["Ga", 0.1667, 0.8333, 0.3667], ["Ga", 0.0, 0.0, 0.3667], ["Ga", 0.1667, 0.3333, 0.3667], ["Ga", 0.3333, 0.6667, 0.3667], ["Ga", 0.3333, 0.1667, 0.3667], ["Ga", 0.5, 0.5, 0.3667], ["Ga", 0.6667, 0.8333, 0.3667], ["Ga", 0.5, 0.0, 0.3667], ["Ga", 0.6667, 0.3333, 0.3667], ["Ga", 0.8333, 0.6667, 0.3667], ["Ga", 0.8333, 0.1667, 0.3667], ["N", 0.1667, 0.6667, 0.3534], ["N", 0.3333, 1.0, 0.3534], ["N", 0.1667, 0.1667, 0.3534], ["N", 0.3333, 0.5, 0.3534], ["N", 0.5, 0.8333, 0.3534], ["N", 0.5, 0.3333, 0.3534], ["N", 0.6667, 0.6667, 0.3534], ["N", 0.8333, 1.0, 0.3534], ["N", 0.6667, 0.1667, 0.3534], ["N", 0.8333, 0.5, 0.3534], ["N", 0.0, 0.8333, 0.3534], ["N", 1.0, 0.3333, 0.3534], ["H", 0.3333, 1.0, 0.3323], ["H", 0.1667, 0.1667, 0.3323], ["H", 0.3333, 0.5, 0.3323], ["H", 0.5, 0.8333, 0.3323], ["H", 0.6667, 0.6667, 0.3323], ["H", 0.6667, 0.1667, 0.3323], ["H", 0.8333, 0.5, 0.3323], ["H", 0.0, 0.8333, 0.3323], ["H", 1.0, 0.3333, 0.3323], ["Ga", 0.0022, 0.5031, 0.9993], ["Ga", 0.1745, 0.8322, 0.0017], ["Ga", 0.0005, 0.9907, 0.9974], ["Ga", 0.1636, 0.3264, 0.9987], ["Ga", 0.3312, 0.6586, 0.9989], ["Ga", 0.3324, 0.1635, 0.9977], ["Ga", 0.4983, 0.4926, 0.0009], ["Ga", 0.6681, 0.8317, 0.008], ["Ga", 0.5049, 0.0011, 0.9991], ["Ga", 0.6664, 0.3318, 0.9966], ["Ga", 0.8321, 0.6638, 0.0008], ["Ga", 0.8375, 0.1705, 0.9989], ["N", 0.1708, 0.6634, 0.0142], ["N", 0.34, 0.0021, 0.0135], ["N", 0.1638, 0.161, 0.0123], ["N", 0.3306, 0.4924, 0.0133], ["N", 0.499, 0.8308, 0.0131], ["N", 0.4999, 0.3263, 0.0131], ["N", 0.6648, 0.6631, 0.0145], ["N", 0.8363, 0.0002, 0.0126], ["N", 0.6694, 0.1672, 0.0125], ["N", 0.8316, 0.496, 0.0129], ["N", 0.0021, 0.8286, 0.0137], ["N", 0.0032, 0.3353, 0.013], ["Ga", 0.1668, 0.6657, 0.054], ["Ga", 0.3346, 0.0014, 0.0536], ["Ga", 0.167, 0.1663, 0.0528], ["Ga", 0.3323, 0.4985, 0.0535], ["Ga", 0.4974, 0.8331, 0.0543], ["Ga", 0.5001, 0.331, 0.0532], ["Ga", 0.6664, 0.6641, 0.0551], ["Ga", 0.8367, 0.0029, 0.0541], ["Ga", 0.6671, 0.1676, 0.053], ["Ga", 0.8328, 0.4982, 0.0533], ["Ga", 0.0005, 0.8332, 0.0537], ["Ga", 0.0013, 0.3344, 0.0533], ["N", 0.0, 0.5, 0.0672], ["N", 0.1667, 0.8333, 0.0672], ["N", 0.0, 0.0, 0.0672], ["N", 0.1667, 0.3333, 0.0672], ["N", 0.3333, 0.6667, 0.0672], ["N", 0.3333, 0.1667, 0.0672], ["N", 0.5, 0.5, 0.0672], ["N", 0.6667, 0.8333, 0.0672], ["N", 0.5, 0.0, 0.0672], ["N", 0.6667, 0.3333, 0.0672], ["N", 0.8333, 0.6667, 0.0672], ["N", 0.8333, 0.1667, 0.0672], ["Ga", 0.0, 0.5, 0.1078], ["Ga", 0.1667, 0.8333, 0.1078], ["Ga", 0.0, 0.0, 0.1078], ["Ga", 0.1667, 0.3333, 0.1078], ["Ga", 0.3333, 0.6667, 0.1078], ["Ga", 0.3333, 0.1667, 0.1078], ["Ga", 0.5, 0.5, 0.1078], ["Ga", 0.6667, 0.8333, 0.1078], ["Ga", 0.5, 0.0, 0.1078], ["Ga", 0.6667, 0.3333, 0.1078], ["Ga", 0.8333, 0.6667, 0.1078], ["Ga", 0.8333, 0.1667, 0.1078], ["N", 0.1667, 0.6667, 0.1211], ["N", 0.3333, 1.0, 0.1211], ["N", 0.1667, 0.1667, 0.1211], ["N", 0.3333, 0.5, 0.1211], ["N", 0.5, 0.8333, 0.1211], ["N", 0.5, 0.3333, 0.1211], ["N", 0.6667, 0.6667, 0.1211], ["N", 0.8333, 1.0, 0.1211], ["N", 0.6667, 0.1667, 0.1211], ["N", 0.8333, 0.5, 0.1211], ["N", 0.0, 0.8333, 0.1211], ["N", 1.0, 0.3333, 0.1211], ["Ga", 0.1667, 0.6667, 0.1617], ["Ga", 0.3333, 1.0, 0.1617], ["Ga", 0.1667, 0.1667, 0.1617], ["Ga", 0.3333, 0.5, 0.1617], ["Ga", 0.5, 0.8333, 0.1617], ["Ga", 0.5, 0.3333, 0.1617], ["Ga", 0.6667, 0.6667, 0.1617], ["Ga", 0.8333, 1.0, 0.1617], ["Ga", 0.6667, 0.1667, 0.1617], ["Ga", 0.8333, 0.5, 0.1617], ["Ga", 0.0, 0.8333, 0.1617], ["Ga", 1.0, 0.3333, 0.1617], ["N", 0.0, 0.5, 0.175], ["N", 0.1667, 0.8333, 0.175], ["N", 0.0, 0.0, 0.175], ["N", 0.1667, 0.3333, 0.175], ["N", 0.3333, 0.6667, 0.175], ["N", 0.3333, 0.1667, 0.175], ["N", 0.5, 0.5, 0.175], ["N", 0.6667, 0.8333, 0.175], ["N", 0.5, 0.0, 0.175], ["N", 0.6667, 0.3333, 0.175], ["N", 0.8333, 0.6667, 0.175], ["N", 0.8333, 0.1667, 0.175], ["Ga", 0.0, 0.5, 0.2156], ["Ga", 0.1667, 0.8333, 0.2156], ["Ga", 0.0, 0.0, 0.2156], ["Ga", 0.1667, 0.3333, 0.2156], ["Ga", 0.3333, 0.6667, 0.2156], ["Ga", 0.3333, 0.1667, 0.2156], ["Ga", 0.5, 0.5, 0.2156], ["Ga", 0.6667, 0.8333, 0.2156], ["Ga", 0.5, 0.0, 0.2156], ["Ga", 0.6667, 0.3333, 0.2156], ["Ga", 0.8333, 0.6667, 0.2156], ["Ga", 0.8333, 0.1667, 0.2156], ["N", 0.1667, 0.6667, 0.2289], ["N", 0.3333, 1.0, 0.2289], ["N", 0.1667, 0.1667, 0.2289], ["N", 0.3333, 0.5, 0.2289], ["N", 0.5, 0.8333, 0.2289], ["N", 0.5, 0.3333, 0.2289], ["N", 0.6667, 0.6667, 0.2289], ["N", 0.8333, 1.0, 0.2289], ["N", 0.6667, 0.1667, 0.2289], ["N", 0.8333, 0.5, 0.2289], ["N", 0.0, 0.8333, 0.2289], ["N", 1.0, 0.3333, 0.2289], ["H", 0.3333, 1.0, 0.2501], ["H", 0.1667, 0.1667, 0.2501], ["H", 0.3333, 0.5, 0.2501], ["H", 0.5, 0.8333, 0.2501], ["H", 0.6667, 0.6667, 0.2501], ["H", 0.6667, 0.1667, 0.2501], ["H", 0.8333, 0.5, 0.2501], ["H", 0.0, 0.8333, 0.2501], ["H", 1.0, 0.3333, 0.2501], ["Y", 0.1358, 0.9161, 0.7042], ["N", 0.3382, 0.1814, 0.6257], ["O", 0.7885, 0.5483, 0.8261], ["O", 0.9315, 0.823, 0.7247], ["Y", 0.0073, 0.64, 0.6477], ["O", 0.6808, 0.8921, 0.7846], ["O", 0.257, 0.9013, 0.7875], ["O", 0.8544, 0.1956, 0.9617], ["O", 0.3868, 0.9347, 0.8407], ["O", 0.8241, 0.7582, 0.8685], ["Y", 0.3414, 0.9901, 0.9364], ["In", 0.1523, 0.4634, 0.7058], ["N", 0.0822, 0.7016, 0.862], ["N", 0.9996, 0.266, 0.8446], ["Y", 0.5202, 0.8139, 0.936], ["O", 0.8795, 0.5714, 0.9118], ["In", 0.4729, 0.9659, 0.7034], ["O", 0.1739, 0.3586, 0.6234], ["In", 0.5017, 0.1598, 0.6433], ["O", 0.9913, 0.9625, 0.9605], ["O", 0.9872, 0.9834, 0.621], ["O", 0.469, 0.8032, 0.6713], ["O", 0.143, 0.5483, 0.6673], ["In", 0.7687, 0.8269, 0.7538], ["O", 0.3539, 0.2137, 0.7336], ["In", 0.8342, 0.5373, 0.8692], ["N", 0.0351, 0.9375, 0.8239], ["O", 0.8675, 0.042, 0.7418], ["O", 0.2707, 0.8634, 0.7252], ["O", 0.6011, 0.0798, 0.8015], ["In", 0.6762, 0.9954, 0.6437], ["O", 0.5507, 0.3289, 0.7886], ["In", 0.1825, 0.1935, 0.7578], ["O", 0.8709, 0.3146, 0.7858], ["Y", 0.4409, 0.4229, 0.8158], ["In", 0.0518, 0.897, 0.8721], ["O", 0.1562, 0.3166, 0.9589], ["O", 0.0106, 0.8259, 0.6667], ["O", 0.3594, 0.4997, 0.6893], ["In", 0.1894, 0.3188, 0.876], ["O", 0.496, 0.511, 0.621], ["O", 0.8442, 0.1656, 0.6217], ["O", 0.3198, 0.6817, 0.8014], ["In", 0.022, 0.3814, 0.9386], ["O", 0.598, 0.6678, 0.8253], ["O", 0.3142, 0.674, 0.6171], ["Y", 0.8261, 0.5102, 0.7835], ["O", 0.1917, 0.4803, 0.9052], ["O", 0.5423, 0.3183, 0.6792], ["O", 0.1632, 0.8251, 0.621], ["In", 0.3461, 0.8411, 0.6413], ["O", 0.442, 0.7451, 0.8655], ["In", 0.1629, 0.0106, 0.642], ["O", 0.5057, 0.4746, 0.964], ["O", 0.6654, 0.9859, 0.9087], ["Y", 0.1336, 0.1129, 0.932], ["O", 0.55, 0.6484, 0.9185], ["Y", 0.3141, 0.7599, 0.7572], ["Y", 0.7264, 0.0955, 0.7643], ["In", 0.5514, 0.2745, 0.7477], ["O", 0.3728, 0.4578, 0.8556], ["O", 0.689, 0.0146, 0.8502], ["O", 0.631, 0.6481, 0.7322], ["O", 0.8167, 0.6616, 0.9634], ["Y", 0.3541, 0.4707, 0.9364], ["Y", 0.9534, 0.1019, 0.7008], ["In", 0.5082, 0.9603, 0.8774], ["O", 0.5003, 0.1218, 0.9022], ["O", 0.0446, 0.6074, 0.7933], ["O", 0.8327, 0.6557, 0.6222], ["O", 0.5039, 0.8255, 0.7308], ["In", 0.8282, 0.8249, 0.6461], ["O", 0.6741, 0.6614, 0.6747], ["In", 0.4904, 0.275, 0.8781], ["Y", 0.6723, 0.5101, 0.9343], ["Y", 0.535, 0.8385, 0.8198], ["O", 0.7979, 0.9604, 0.6727], ["O", 0.3318, 0.2997, 0.9073], ["O", 0.6708, 0.827, 0.6209], ["Y", 0.5701, 0.6386, 0.8729], ["O", 0.8339, 0.5214, 0.6775], ["O", 0.3206, 0.97, 0.672], ["In", 0.9956, 0.3382, 0.6425], ["O", 0.8636, 0.739, 0.78], ["In", 0.0728, 0.1461, 0.824], ["O", 0.3112, 0.1421, 0.9599], ["O", 0.1441, 0.1009, 0.683], ["In", 0.1876, 0.7553, 0.8225], ["N", 0.5145, 0.0012, 0.6206], ["O", 0.0167, 0.5328, 0.9615], ["O", 0.3968, 0.2303, 0.8396], ["In", 0.232, 0.664, 0.8833], ["O", 0.6244, 0.4795, 0.8877], ["N", 0.0577, 0.0911, 0.8853], ["Y", 0.6462, 0.4856, 0.6459], ["O", 0.1485, 0.2819, 0.7217], ["O", 0.1403, 0.9199, 0.914], ["In", 0.8186, 0.7547, 0.8237], ["In", 0.0751, 0.9178, 0.7791], ["O", 0.9773, 0.4828, 0.6184], ["O", 0.9418, 0.2916, 0.6865], ["In", 0.783, 0.6252, 0.7091], ["Y", 0.3375, 0.2893, 0.6937], ["O", 0.36, 0.8243, 0.9114], ["Y", 0.0095, 0.7308, 0.9413], ["N", 0.6129, 0.141, 0.7308], ["N", 0.218, 0.3099, 0.7948], ["O", 0.6266, 0.1138, 0.6727], ["Y", 0.3466, 0.5451, 0.6436], ["O", 0.2021, 0.8297, 0.9649], ["O", 0.3639, 0.6488, 0.9622], ["O", 0.7524, 0.4534, 0.7359], ["O", 0.6657, 0.3341, 0.6212], ["O", 0.1744, 0.5398, 0.7458], ["Y", 0.1096, 0.4501, 0.7886], ["Y", 0.4202, 0.0952, 0.8101], ["Y", 0.74, 0.3057, 0.6963], ["Y", 0.7821, 0.2285, 0.8301], ["O", 0.5269, 0.9973, 0.9605], ["O", 0.7063, 0.3102, 0.8609], ["Y", 0.8599, 0.0925, 0.8819], ["In", 0.5387, 0.7064, 0.7004], ["O", 0.6665, 0.3308, 0.9581], ["Y", 0.698, 0.1809, 0.9325], ["O", 0.8913, 0.2647, 0.9074]]}, "structure_after_r2scan": {"lattice_angstrom": [[9.567, 5.524, 0.0], [-9.567, 5.524, 0.0], [0.0, 0.0, 48.18]], "sites_fractional": [["Ga", 0.9985, 0.499, 0.581], ["Ga", 0.1683, 0.835, 0.5824], ["Ga", 0.9982, 0.0004, 0.5825], ["Ga", 0.1655, 0.3329, 0.5833], ["Ga", 0.3337, 0.6713, 0.5799], ["Ga", 0.3358, 0.171, 0.5852], ["Ga", 0.5003, 0.5004, 0.5823], ["Ga", 0.6658, 0.8321, 0.5832], ["Ga", 0.4995, 0.9992, 0.5835], ["Ga", 0.6676, 0.3339, 0.5833], ["Ga", 0.834, 0.6671, 0.5831], ["Ga", 0.8299, 0.1637, 0.5812], ["N", 0.1642, 0.6673, 0.5684], ["N", 0.3335, 0.0024, 0.5696], ["N", 0.1671, 0.1681, 0.5701], ["N", 0.332, 0.4998, 0.5695], ["N", 0.5028, 0.8353, 0.5684], ["N", 0.5009, 0.3346, 0.5694], ["N", 0.6676, 0.6667, 0.5695], ["N", 0.832, 0.9982, 0.5688], ["N", 0.6654, 0.1675, 0.569], ["N", 0.8324, 0.5008, 0.5691], ["N", 0.0, 0.8333, 0.5695], ["N", 0.9996, 0.3318, 0.5692], ["Ga", 0.1661, 0.6672, 0.5281], ["Ga", 0.3337, 0.0009, 0.5292], ["Ga", 0.1673, 0.1669, 0.5293], ["Ga", 0.3331, 0.4994, 0.5287], ["Ga", 0.5014, 0.8347, 0.5284], ["Ga", 0.4999, 0.333, 0.5291], ["Ga", 0.667, 0.6669, 0.5289], ["Ga", 0.8331, 0.9994, 0.5286], ["Ga", 0.6659, 0.1668, 0.5288], ["Ga", 0.8324, 0.5, 0.5287], ["Ga", 1.0, 0.8332, 0.5289], ["Ga", 0.0003, 0.3329, 0.5285], ["N", 0.0, 0.5, 0.5152], ["N", 0.1667, 0.8333, 0.5152], ["N", 0.0, 0.0, 0.5152], ["N", 0.1667, 0.3333, 0.5152], ["N", 0.3333, 0.6667, 0.5152], ["N", 0.3333, 0.1667, 0.5152], ["N", 0.5, 0.5, 0.5152], ["N", 0.6667, 0.8333, 0.5152], ["N", 0.5, 0.0, 0.5152], ["N", 0.6667, 0.3333, 0.5152], ["N", 0.8333, 0.6667, 0.5152], ["N", 0.8333, 0.1667, 0.5152], ["Ga", 0.0, 0.5, 0.4745], ["Ga", 0.1667, 0.8333, 0.4745], ["Ga", 0.0, 0.0, 0.4745], ["Ga", 0.1667, 0.3333, 0.4745], ["Ga", 0.3333, 0.6667, 0.4745], ["Ga", 0.3333, 0.1667, 0.4745], ["Ga", 0.5, 0.5, 0.4745], ["Ga", 0.6667, 0.8333, 0.4745], ["Ga", 0.5, 0.0, 0.4745], ["Ga", 0.6667, 0.3333, 0.4745], ["Ga", 0.8333, 0.6667, 0.4745], ["Ga", 0.8333, 0.1667, 0.4745], ["N", 0.1667, 0.6667, 0.4612], ["N", 0.3333, 1.0, 0.4612], ["N", 0.1667, 0.1667, 0.4612], ["N", 0.3333, 0.5, 0.4612], ["N", 0.5, 0.8333, 0.4612], ["N", 0.5, 0.3333, 0.4612], ["N", 0.6667, 0.6667, 0.4612], ["N", 0.8333, 1.0, 0.4612], ["N", 0.6667, 0.1667, 0.4612], ["N", 0.8333, 0.5, 0.4612], ["N", 0.0, 0.8333, 0.4612], ["N", 1.0, 0.3333, 0.4612], ["Ga", 0.1667, 0.6667, 0.4206], ["Ga", 0.3333, 1.0, 0.4206], ["Ga", 0.1667, 0.1667, 0.4206], ["Ga", 0.3333, 0.5, 0.4206], ["Ga", 0.5, 0.8333, 0.4206], ["Ga", 0.5, 0.3333, 0.4206], ["Ga", 0.6667, 0.6667, 0.4206], ["Ga", 0.8333, 1.0, 0.4206], ["Ga", 0.6667, 0.1667, 0.4206], ["Ga", 0.8333, 0.5, 0.4206], ["Ga", 0.0, 0.8333, 0.4206], ["Ga", 1.0, 0.3333, 0.4206], ["N", 0.0, 0.5, 0.4073], ["N", 0.1667, 0.8333, 0.4073], ["N", 0.0, 0.0, 0.4073], ["N", 0.1667, 0.3333, 0.4073], ["N", 0.3333, 0.6667, 0.4073], ["N", 0.3333, 0.1667, 0.4073], ["N", 0.5, 0.5, 0.4073], ["N", 0.6667, 0.8333, 0.4073], ["N", 0.5, 0.0, 0.4073], ["N", 0.6667, 0.3333, 0.4073], ["N", 0.8333, 0.6667, 0.4073], ["N", 0.8333, 0.1667, 0.4073], ["Ga", 0.0, 0.5, 0.3667], ["Ga", 0.1667, 0.8333, 0.3667], ["Ga", 0.0, 0.0, 0.3667], ["Ga", 0.1667, 0.3333, 0.3667], ["Ga", 0.3333, 0.6667, 0.3667], ["Ga", 0.3333, 0.1667, 0.3667], ["Ga", 0.5, 0.5, 0.3667], ["Ga", 0.6667, 0.8333, 0.3667], ["Ga", 0.5, 0.0, 0.3667], ["Ga", 0.6667, 0.3333, 0.3667], ["Ga", 0.8333, 0.6667, 0.3667], ["Ga", 0.8333, 0.1667, 0.3667], ["N", 0.1667, 0.6667, 0.3534], ["N", 0.3333, 1.0, 0.3534], ["N", 0.1667, 0.1667, 0.3534], ["N", 0.3333, 0.5, 0.3534], ["N", 0.5, 0.8333, 0.3534], ["N", 0.5, 0.3333, 0.3534], ["N", 0.6667, 0.6667, 0.3534], ["N", 0.8333, 1.0, 0.3534], ["N", 0.6667, 0.1667, 0.3534], ["N", 0.8333, 0.5, 0.3534], ["N", 0.0, 0.8333, 0.3534], ["N", 1.0, 0.3333, 0.3534], ["H", 0.3333, 1.0, 0.3323], ["H", 0.1667, 0.1667, 0.3323], ["H", 0.3333, 0.5, 0.3323], ["H", 0.5, 0.8333, 0.3323], ["H", 0.6667, 0.6667, 0.3323], ["H", 0.6667, 0.1667, 0.3323], ["H", 0.8333, 0.5, 0.3323], ["H", 0.0, 0.8333, 0.3323], ["H", 1.0, 0.3333, 0.3323], ["Ga", 0.0017, 0.5042, 0.9996], ["Ga", 0.1719, 0.8348, 0.0007], ["Ga", 0.9955, 0.9956, 0.9987], ["Ga", 0.1631, 0.3289, 0.0], ["Ga", 0.3307, 0.6613, 0.9998], ["Ga", 0.3279, 0.1646, 0.9984], ["Ga", 0.4999, 0.4948, 0.0009], ["Ga", 0.6682, 0.8342, 0.008], ["Ga", 0.5033, 0.0039, 0.9987], ["Ga", 0.6647, 0.3316, 0.9967], ["Ga", 0.835, 0.6673, 0.9989], ["Ga", 0.8353, 0.1728, 0.0002], ["N", 0.1694, 0.6669, 0.0139], ["N", 0.3378, 0.0032, 0.0129], ["N", 0.1622, 0.1631, 0.0131], ["N", 0.3323, 0.4953, 0.0133], ["N", 0.4987, 0.8337, 0.0127], ["N", 0.4984, 0.3272, 0.0128], ["N", 0.6679, 0.666, 0.0135], ["N", 0.8333, 0.0039, 0.0138], ["N", 0.6664, 0.1683, 0.0128], ["N", 0.8307, 0.4982, 0.0122], ["N", 0.0009, 0.832, 0.013], ["N", 0.0027, 0.3379, 0.0134], ["Ga", 0.1665, 0.6664, 0.0539], ["Ga", 0.3342, 0.0012, 0.0534], ["Ga", 0.1667, 0.1665, 0.0535], ["Ga", 0.3326, 0.4988, 0.0537], ["Ga", 0.4976, 0.8338, 0.0544], ["Ga", 0.4999, 0.331, 0.0532], ["Ga", 0.6672, 0.6645, 0.0547], ["Ga", 0.836, 0.0031, 0.0546], ["Ga", 0.6662, 0.1676, 0.0532], ["Ga", 0.8324, 0.4988, 0.053], ["Ga", 0.0002, 0.8332, 0.0534], ["Ga", 0.0011, 0.3347, 0.0538], ["N", 0.0, 0.5, 0.0672], ["N", 0.1667, 0.8333, 0.0672], ["N", 0.0, 0.0, 0.0672], ["N", 0.1667, 0.3333, 0.0672], ["N", 0.3333, 0.6667, 0.0672], ["N", 0.3333, 0.1667, 0.0672], ["N", 0.5, 0.5, 0.0672], ["N", 0.6667, 0.8333, 0.0672], ["N", 0.5, 0.0, 0.0672], ["N", 0.6667, 0.3333, 0.0672], ["N", 0.8333, 0.6667, 0.0672], ["N", 0.8333, 0.1667, 0.0672], ["Ga", 0.0, 0.5, 0.1078], ["Ga", 0.1667, 0.8333, 0.1078], ["Ga", 0.0, 0.0, 0.1078], ["Ga", 0.1667, 0.3333, 0.1078], ["Ga", 0.3333, 0.6667, 0.1078], ["Ga", 0.3333, 0.1667, 0.1078], ["Ga", 0.5, 0.5, 0.1078], ["Ga", 0.6667, 0.8333, 0.1078], ["Ga", 0.5, 0.0, 0.1078], ["Ga", 0.6667, 0.3333, 0.1078], ["Ga", 0.8333, 0.6667, 0.1078], ["Ga", 0.8333, 0.1667, 0.1078], ["N", 0.1667, 0.6667, 0.1211], ["N", 0.3333, 1.0, 0.1211], ["N", 0.1667, 0.1667, 0.1211], ["N", 0.3333, 0.5, 0.1211], ["N", 0.5, 0.8333, 0.1211], ["N", 0.5, 0.3333, 0.1211], ["N", 0.6667, 0.6667, 0.1211], ["N", 0.8333, 1.0, 0.1211], ["N", 0.6667, 0.1667, 0.1211], ["N", 0.8333, 0.5, 0.1211], ["N", 0.0, 0.8333, 0.1211], ["N", 1.0, 0.3333, 0.1211], ["Ga", 0.1667, 0.6667, 0.1617], ["Ga", 0.3333, 1.0, 0.1617], ["Ga", 0.1667, 0.1667, 0.1617], ["Ga", 0.3333, 0.5, 0.1617], ["Ga", 0.5, 0.8333, 0.1617], ["Ga", 0.5, 0.3333, 0.1617], ["Ga", 0.6667, 0.6667, 0.1617], ["Ga", 0.8333, 1.0, 0.1617], ["Ga", 0.6667, 0.1667, 0.1617], ["Ga", 0.8333, 0.5, 0.1617], ["Ga", 0.0, 0.8333, 0.1617], ["Ga", 1.0, 0.3333, 0.1617], ["N", 0.0, 0.5, 0.175], ["N", 0.1667, 0.8333, 0.175], ["N", 0.0, 0.0, 0.175], ["N", 0.1667, 0.3333, 0.175], ["N", 0.3333, 0.6667, 0.175], ["N", 0.3333, 0.1667, 0.175], ["N", 0.5, 0.5, 0.175], ["N", 0.6667, 0.8333, 0.175], ["N", 0.5, 0.0, 0.175], ["N", 0.6667, 0.3333, 0.175], ["N", 0.8333, 0.6667, 0.175], ["N", 0.8333, 0.1667, 0.175], ["Ga", 0.0, 0.5, 0.2156], ["Ga", 0.1667, 0.8333, 0.2156], ["Ga", 0.0, 0.0, 0.2156], ["Ga", 0.1667, 0.3333, 0.2156], ["Ga", 0.3333, 0.6667, 0.2156], ["Ga", 0.3333, 0.1667, 0.2156], ["Ga", 0.5, 0.5, 0.2156], ["Ga", 0.6667, 0.8333, 0.2156], ["Ga", 0.5, 0.0, 0.2156], ["Ga", 0.6667, 0.3333, 0.2156], ["Ga", 0.8333, 0.6667, 0.2156], ["Ga", 0.8333, 0.1667, 0.2156], ["N", 0.1667, 0.6667, 0.2289], ["N", 0.3333, 1.0, 0.2289], ["N", 0.1667, 0.1667, 0.2289], ["N", 0.3333, 0.5, 0.2289], ["N", 0.5, 0.8333, 0.2289], ["N", 0.5, 0.3333, 0.2289], ["N", 0.6667, 0.6667, 0.2289], ["N", 0.8333, 1.0, 0.2289], ["N", 0.6667, 0.1667, 0.2289], ["N", 0.8333, 0.5, 0.2289], ["N", 0.0, 0.8333, 0.2289], ["N", 1.0, 0.3333, 0.2289], ["H", 0.3333, 1.0, 0.2501], ["H", 0.1667, 0.1667, 0.2501], ["H", 0.3333, 0.5, 0.2501], ["H", 0.5, 0.8333, 0.2501], ["H", 0.6667, 0.6667, 0.2501], ["H", 0.6667, 0.1667, 0.2501], ["H", 0.8333, 0.5, 0.2501], ["H", 0.0, 0.8333, 0.2501], ["H", 1.0, 0.3333, 0.2501], ["Y", 0.1486, 0.9295, 0.7041], ["N", 0.3418, 0.1856, 0.6244], ["O", 0.7795, 0.5857, 0.8308], ["O", 0.9495, 0.8226, 0.728], ["Y", 0.009, 0.65, 0.6477], ["O", 0.7334, 0.9029, 0.793], ["O", 0.2559, 0.9037, 0.787], ["O", 0.8437, 0.205, 0.9632], ["O", 0.3817, 0.9339, 0.8402], ["O", 0.8097, 0.8171, 0.8699], ["Y", 0.3336, 0.0037, 0.9353], ["In", 0.1659, 0.4953, 0.7034], ["N", 0.0757, 0.6995, 0.8621], ["N", 0.0069, 0.1922, 0.852], ["Y", 0.5035, 0.8145, 0.9356], ["O", 0.8709, 0.536, 0.9102], ["In", 0.4912, 0.9953, 0.7041], ["O", 0.1641, 0.3514, 0.623], ["In", 0.5035, 0.1658, 0.6433], ["O", 0.9637, 0.982, 0.962], ["O", 0.9944, 0.993, 0.6207], ["O", 0.4957, 0.8418, 0.6759], ["O", 0.1807, 0.6247, 0.6693], ["In", 0.7805, 0.8319, 0.755], ["O", 0.3703, 0.2511, 0.738], ["In", 0.8382, 0.5194, 0.8666], ["N", 0.0417, 0.9268, 0.8236], ["O", 0.8616, 0.0343, 0.7386], ["O", 0.2985, 0.9047, 0.7272], ["O", 0.5972, 0.0577, 0.7998], ["In", 0.67, 0.9962, 0.6442], ["O", 0.5622, 0.3358, 0.7919], ["In", 0.1816, 0.2023, 0.7593], ["O", 0.889, 0.2808, 0.7839], ["Y", 0.4437, 0.4294, 0.816], ["In", 0.0448, 0.8867, 0.869], ["O", 0.155, 0.3205, 0.9604], ["O", 0.0174, 0.8412, 0.6674], ["O", 0.3656, 0.5196, 0.6886], ["In", 0.1751, 0.3323, 0.8795], ["O", 0.4967, 0.5098, 0.621], ["O", 0.8289, 0.1585, 0.6196], ["O", 0.3165, 0.6897, 0.8001], ["In", 0.0163, 0.3731, 0.9395], ["O", 0.576, 0.6607, 0.8256], ["O", 0.3301, 0.6797, 0.6178], ["Y", 0.8134, 0.5155, 0.7906], ["O", 0.1865, 0.4908, 0.9065], ["O", 0.5465, 0.3356, 0.681], ["O", 0.166, 0.8296, 0.6216], ["In", 0.3384, 0.8311, 0.6453], ["O", 0.4347, 0.7419, 0.8661], ["In", 0.1698, 0.0189, 0.6418], ["O", 0.5122, 0.4825, 0.9637], ["O", 0.6471, 0.986, 0.9089], ["Y", 0.113, 0.1157, 0.9343], ["O", 0.54, 0.6516, 0.9178], ["Y", 0.3324, 0.7849, 0.7569], ["Y", 0.7218, 0.0826, 0.7616], ["In", 0.565, 0.2932, 0.7495], ["O", 0.3734, 0.4383, 0.8594], ["O", 0.6786, 0.0009, 0.8515], ["O", 0.6361, 0.6604, 0.7328], ["O", 0.8332, 0.6626, 0.9605], ["Y", 0.3533, 0.4779, 0.9384], ["Y", 0.9681, 0.1269, 0.7004], ["In", 0.4985, 0.9674, 0.8769], ["O", 0.4922, 0.1362, 0.8999], ["O", 0.0273, 0.5787, 0.7986], ["O", 0.8345, 0.6633, 0.6225], ["O", 0.5366, 0.8573, 0.7362], ["In", 0.8354, 0.839, 0.6462], ["O", 0.6862, 0.6796, 0.676], ["In", 0.4383, 0.2796, 0.8796], ["Y", 0.672, 0.503, 0.9338], ["Y", 0.5249, 0.8313, 0.8203], ["O", 0.8189, 0.9895, 0.6712], ["O", 0.309, 0.2973, 0.9104], ["O", 0.6721, 0.8306, 0.6215], ["Y", 0.5717, 0.6394, 0.873], ["O", 0.8403, 0.5351, 0.6786], ["O", 0.3304, 0.9865, 0.6726], ["In", 0.9784, 0.3236, 0.6396], ["O", 0.8669, 0.7364, 0.7812], ["In", 0.1374, 0.1483, 0.8248], ["O", 0.291, 0.141, 0.9606], ["O", 0.1585, 0.12, 0.6861], ["In", 0.1761, 0.7551, 0.8213], ["N", 0.5022, 0.9951, 0.6223], ["O", 0.0203, 0.5316, 0.9614], ["O", 0.3705, 0.2125, 0.8385], ["In", 0.2313, 0.671, 0.8825], ["O", 0.622, 0.4695, 0.8868], ["N", 0.0722, 0.1012, 0.8776], ["Y", 0.6507, 0.4974, 0.6466], ["O", 0.1507, 0.3083, 0.7248], ["O", 0.1203, 0.9275, 0.913], ["In", 0.8087, 0.7887, 0.8219], ["In", 0.0758, 0.9209, 0.7774], ["O", 0.9876, 0.4906, 0.6193], ["O", 0.9679, 0.326, 0.684], ["In", 0.7899, 0.6342, 0.7106], ["Y", 0.3488, 0.3117, 0.6975], ["O", 0.3456, 0.8327, 0.9111], ["Y", 0.0164, 0.7097, 0.9372], ["N", 0.6281, 0.1644, 0.7313], ["N", 0.2266, 0.3273, 0.7959], ["O", 0.6452, 0.1409, 0.6718], ["Y", 0.3393, 0.5317, 0.6416], ["O", 0.1937, 0.8369, 0.9633], ["O", 0.3576, 0.6519, 0.9627], ["O", 0.7605, 0.4692, 0.739], ["O", 0.668, 0.3436, 0.6217], ["O", 0.1817, 0.5758, 0.7427], ["Y", 0.1128, 0.4542, 0.7815], ["Y", 0.4278, 0.0946, 0.8091], ["Y", 0.7502, 0.3245, 0.6967], ["Y", 0.8085, 0.1914, 0.826], ["O", 0.5183, 0.004, 0.9594], ["O", 0.7743, 0.3319, 0.8468], ["Y", 0.8327, 0.028, 0.8832], ["In", 0.5522, 0.7269, 0.7013], ["O", 0.6585, 0.3261, 0.9578], ["Y", 0.6991, 0.181, 0.9317], ["O", 0.9115, 0.2236, 0.9098]]}, "definitions": "The barrier for holes is the channel's valence edge less the insulator's, and that for electrons is the insulator's conduction edge less the channel's. By our own rule, the glass's valence edge passes over one filled level for every 20 anions, which in oxides usually puts it 0.2 to 0.7 eV under the highest, and with nitrogen can put it further. Its conduction edge passes over up to as many empty levels that are spread over fewer than ten atoms.", "run_times": ["r²SCAN and HSE06 on the channel's crystal (4 atoms): 11 s on 16 vCPUs (Intel Xeon).", "melt, quench and vibrations of the glass with PET-MAD, 6 runs (107 atoms): 1,765 to 1,894 s each on 4 vCPUs (AMD EPYC).", "r²SCAN relaxation of the glass in the DFT code, 6 runs (107 atoms): 150 to 512 s each on 16 vCPUs (AMD EPYC, Intel Xeon).", "levels of the glass in the DFT code, once with HSE06 and twice with dielectric-dependent PBE0, 6 runs (107 atoms): 291 to 744 s each on 16 vCPUs (AMD EPYC, Intel Xeon).", "melt and quench of the insulator on the channel with PET-MAD, 10 runs (293 atoms): 664 to 1,502 s each on 16 vCPUs (AMD EPYC, Intel Xeon).", "r²SCAN relaxation of the stack in the DFT code, 10 runs (383 atoms): 499 to 1,535 s each on 16 vCPUs (Intel Xeon)."]}